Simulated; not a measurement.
{"formula": "NaSH", "space_group": "P2_1/m", "property": "Seebeck coefficient against doping and temperature", "of": {"carriers": "electrons"}, "method": {"name": "Boltzmann equation at a constant relaxation time, on r²SCAN's bands with spin–orbit coupling", "program": "The DFT code and BoltzTraP2 26.3.1", "known_error": "In our only tests with gaps over 1 eV in r²SCAN, on three oxides and TiCoSb, whose gaps reach 2.2 eV, it fell short of all 14 measured coefficients, typically by a third."}, "notes": ["BoltzTraP2 interpolated the bands from 473 k-points that symmetry leaves distinct, and misses further points near the edges by about 1 meV.", "Each mass is that of one parabolic band with as many electrons and the same conductivity or Seebeck coefficient.", "The values without an axis are for grains of all orientations side by side. In so low a symmetry the axes are the conductivity's principal ones, which are found anew at each doping and temperature.", "While one sign of carrier conducts, the coefficient depends on how the relaxation time changes with energy, and not on its length. The second set of values has scattering in proportion to the density of states, which in doped crystals missed measurements by more, nearly always falling short, and sometimes had the wrong sign.", "Doping only moves the Fermi level in the static crystal's bands, which is crude at 10²¹ per cm³. Phonon drag and polarons are left out, and whether the crystal can be so doped or so heated isn't calculated.", "The remaining notes are on the crystal's structure and ground state.", "The gap in r²SCAN is typically 20 to 30% too narrow, by our tests."], "structure": {"cell": {"a": 3.916, "b": 4.448, "c": 5.937, "beta": 99.85}, "sites": [["Na", "2e", 0.2374, 0.25, 0.2669], ["H", "2e", 0.5482, 0.25, 0.8965], ["S", "2e", 0.244, 0.25, 0.7513]], "relaxed_in": "r²SCAN", "starting_structure": "a calculated one from the Materials Project"}, "values": {"net_doping_per_cm3": [1e+18, 1e+19, 1e+20, 1e+21], "seebeck_coefficient_microvolt_per_K": {"300 K": [-372, -186, -79, -27], "600 K": [-489, -297, -148, -53], "900 K": [-570, -375, -202, -79]}, "seebeck_coefficient_with_scattering_by_density_of_states_microvolt_per_K": {"300 K": [-318, -137, -1, -11], "600 K": [-405, -211, -52, -21], "900 K": [-467, -271, -101, -30]}, "seebeck_coefficient_by_axis_microvolt_per_K": {"best conducting": {"300 K": [-372, -186, -81, -27], "600 K": [-490, -299, -150, -53], "900 K": [-572, -377, -204, -79]}, "second": {"300 K": [-372, -186, -79, -25], "600 K": [-488, -297, -148, -50], "900 K": [-569, -374, -201, -74]}, "third": {"300 K": [-373, -186, -74, -29], "600 K": [-486, -294, -144, -58], "900 K": [-568, -373, -202, -86]}}, "conductivity_over_relaxation_time_1e18_per_ohm_m_s": {"300 K": [0.074, 0.73, 6.3, 44], "600 K": [0.067, 0.66, 5.9, 43], "900 K": [0.06, 0.59, 5.5, 42]}, "conductivity_over_relaxation_time_by_axis_1e18_per_ohm_m_s": {"best conducting": {"300 K": [0.085, 0.84, 7.3, 53], "600 K": [0.077, 0.76, 6.9, 52], "900 K": [0.07, 0.69, 6.5, 50]}, "second": {"300 K": [0.084, 0.83, 7.3, 50], "600 K": [0.077, 0.76, 6.8, 49], "900 K": [0.069, 0.68, 6.3, 47]}, "third": {"300 K": [0.052, 0.51, 4.4, 30], "600 K": [0.047, 0.46, 4.0, 30], "900 K": [0.041, 0.41, 3.7, 29]}}, "fermi_level_above_the_conduction_band_bottom_eV": {"300 K": [-0.04, 0.03, 0.17, 0.47], "600 K": [-0.15, -0.03, 0.14, 0.46], "900 K": [-0.29, -0.11, 0.1, 0.45]}, "conductivity_mass_in_electron_masses": {"300 K": [0.38, 0.39, 0.44, 0.64], "600 K": [0.42, 0.43, 0.48, 0.65], "900 K": [0.47, 0.48, 0.51, 0.67]}, "seebeck_mass_in_electron_masses": {"300 K": [0.39, 0.39, 0.59, 0.89], "600 K": [0.48, 0.5, 0.64, 0.89], "900 K": [0.6, 0.61, 0.7, 0.91]}, "highest_power_factor_over_relaxation_time_1e10_W_per_m_K2_s": {"300 K": 4.7, "600 K": 15, "900 K": 29}, "doping_at_that_power_factor_per_cm3": {"300 K": 2e+20, "600 K": 3e+20, "900 K": 4e+20}, "seebeck_coefficient_at_that_power_factor_microvolt_per_K": {"300 K": -61, "600 K": -99, "900 K": -118}, "with_a_coefficient_of_at_least_100_microvolt_per_K": {"highest_power_factor_over_relaxation_time_1e10_W_per_m_K2_s": {"300 K": 3.0, "600 K": 15}, "doping_at_that_power_factor_per_cm3": {"300 K": 4e+19, "600 K": 3e+20}, "seebeck_coefficient_at_that_power_factor_microvolt_per_K": {"300 K": -101, "600 K": -100}}, "gap_of_these_bands_eV": 3.95}, "ground_state": {"method": "r²SCAN", "program": "dft", "energy_above_hull_meV_per_atom": 0, "magnetic_order": "none"}, "notes_on_the_results": {"notes": ["The bands have a gap of 3.95 eV, against a gap of 3.97 eV without spin–orbit coupling.", "Within 0.3 eV of their bottom, the conduction bands have minima at Γ (one valley) and at the zone-boundary point k = (0.5, 0, −0.5) (one valley, 0.17 eV higher). Here k is in the reciprocal axes of the conventional cell. Valleys with a barrier of under 15 meV between them count as one.", "The highest power factor is sought among the dopings of 10¹⁷ to 10²¹ per cm³ that give the coefficient the carriers' own sign, and leave the Fermi level within 0.5 eV of the gap. At 300 and 600 K its coefficient is under 100 μV/K in size, so the carriers' own conduction of heat would leave a poor thermoelectric."]}, "run_times": {"this_property": ["r²SCAN+SOC single point with band energies, 3 runs (6 atoms, 90 k-points): from 6 s (bands at 123 k-points) to 9 s (bands at 93 k-points) on 16 vCPUs (AMD EPYC), summing to 23 s.", "BoltzTraP2, band interpolation and Boltzmann transport (6 atoms, 6 bands, 473 irreducible k-points): 8 s on 4 vCPUs (Intel Xeon).", "BoltzTraP2, band interpolation and search for valleys (6 atoms, 6 bands, 473 irreducible k-points): 5 s on 4 vCPUs (Intel Xeon).", "Together these used 7.0 vCPU-minutes."]}}